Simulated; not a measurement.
{"formula": "NiMn(SeO4)2", "space_group": "P-3m1", "property": "effective masses", "method": {"name": "r²SCAN+U without spin–orbit coupling or phonons, as the bare bands' conductivity masses, averaged over each edge's carriers at 300 K", "program": "The DFT code and BoltzTraP2 26.3.1", "known_error": "We have no test on magnets, whose masses depend strongly on the functional and the U."}, "notes": ["A carrier's mass is the harmonic mean over directions.", "The distance to the next band is the least at one k-point, among the states within 0.1 eV of the edge.", "The masses are averaged over magnetic domains.", "The moments are held in their order, which a real crystal may have lost at 300 K. Another order, even of nearly the same energy, can halve or double a heavy mass.", "These masses can depend strongly on the U, and with the same U two codes differed by a quarter in one of our tests. Real carriers in such a crystal may hop as small polarons, which are left out.", "The remaining notes are on the crystal's structure and ground state.", "In our tests on oxides, the gap in r²SCAN with a U missed measured ones by 0.5 eV on average, and was about as often too wide as too narrow.", "r²SCAN+U can choose the wrong magnetic order, or give one to a crystal that really has none."], "structure": {"cell": {"a": 5.355, "c": 6.209}, "sites": [["Ni", "1a", 0, 0, 0], ["Mn", "1b", 0, 0, 0.5], ["Se", "2d", "1/3", "2/3", 0.3024], ["O", "2d", "1/3", "2/3", 0.5616], ["O", "6i", 0.163, 0.837, 0.2223]], "relaxed_in": "r²SCAN+U (U = 2.4 eV on Ni and 1.7 eV on Mn)", "starting_structure": "a calculated one from the Alexandria database"}, "values": {"electron_mass_mₑ": 0.45, "electron_masses_by_direction_mₑ": {"in the ab plane": 0.37, "along c": 0.84}, "electron_density_of_states_mass_mₑ": 0.47, "effective_density_of_conduction_states_at_300_K_per_cm3": 8.1e+18, "distance_to_the_next_conduction_band_of_its_spin_eV": 0.52, "hole_mass_mₑ": 2.2, "hole_masses_by_direction_mₑ": {"in the ab plane": 1.8, "along c": 3.8}, "hole_density_of_states_mass_mₑ": 3.9, "effective_density_of_valence_states_at_300_K_per_cm3": 2e+20, "distance_to_the_next_valence_band_of_its_spin_eV": 0.15}, "ground_state": {"method": "r²SCAN+U", "program": "dft", "energy_above_hull_meV_per_atom": 136, "magnetic_order": "antiferromagnetic"}, "notes_on_the_results": {"notes": ["The magnetic cell is twice as large as the crystal's primitive cell. That folds the bands, so the next band can be the same one, brought from another wavevector."]}, "run_times": {"this_property": ["r²SCAN+U single point with band energies, 7 runs (24 atoms, 144 k-points, spin-polarised): from 17 s (bands at 1 k-point) to 3.0 min (bands at 320 k-points) on 16 vCPUs (AMD EPYC), summing to 8.3 min.", "BoltzTraP2, band interpolation and Boltzmann transport (24 atoms, 10 bands, 641 irreducible k-points): 28 s on 4 vCPUs (AMD EPYC).", "Together these used 2.3 vCPU-hours."]}}